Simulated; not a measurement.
{"formula": "Cd3Te2Se", "space_group": "Cc", "property": "point defect", "of": {"defect": "Li on Cd's site", "site": ["Cd", "4a", 0, 0.0756, 0]}, "method": {"name": "DD-RSH-CAM supercell at one k-point, with the atoms held where r²SCAN+rVV10 left them after a search in PBEsol, and corrected for its size", "program": "VASP 6.6.1, with our DFT code for the band gap and the permittivities, and pydefect 0.10.1 for the correction", "known_error": "Four deep acceptors' levels were 0.4 to 1.2 eV deeper than measured."}, "notes": ["Only the nearest neighbours are listed, so longer bonds may be left out.", "A shallow level's depth isn't the hybrid's own, since the model takes its mass and permittivity from the study in r²SCAN.", "The remaining notes are on the crystal's structure and ground state.", "Without spin–orbit coupling, a narrow gap in r²SCAN+rVV10 of a compound of Sb, Te, Hg or Tl can be too wide as well as too narrow.", "With spin–orbit coupling a gap in r²SCAN+rVV10 is usually too narrow, so it needn't be nearer the real one than the gap without."], "caution": "Some of these results are doubtful; see the notes after them.", "structure": {"cell": {"a": 7.808, "b": 13.531, "c": 7.801, "beta": 109.37}, "sites": [["Cd", "4a", 0, 0.0756, 0], ["Cd", "4a", 0.0038, 0.2404, 0.5182], ["Cd", "4a", 0.0236, 0.4164, 0.0196], ["Te", "4a", 0.3831, 0.0846, 0.1373], ["Te", "4a", 0.3844, 0.2533, 0.6368], ["Se", "4a", 0.3839, 0.42, 0.138]], "relaxed_in": "r²SCAN+rVV10", "starting_structure": "a calculated one from the Alexandria database"}, "values": {"host_band_gap_eV": 1.88, "stable_charges": [0, -1], "transition_levels": [{"charges": "0/-1", "above_valence_band_eV": 0.05, "below_conduction_band_eV": 1.82, "kind": "shallow acceptor"}]}, "ground_state": {"method": "r²SCAN+rVV10", "program": "our DFT code", "energy_above_hull_meV_per_atom": 7, "magnetic_order": "none"}, "notes_on_the_results": {"notes": ["Charges from +1 to −1 were calculated, in a supercell of 48 atoms whose images lie 11.9 Å apart. There, at one mean-value k-point, away from Γ, VASP relaxed twelve defect structures with PBEsol, and then, with r²SCAN+rVV10, the best at each charge that the defect held. A relaxation stops, often at its first step in the second functional, once it is predicted to gain under 4 meV more in the first or 8 meV in the second, and that gain is counted. One that runs out of steps may have up to 50 meV left. The size correction (after Kumagai and Oba) uses a static permittivity of 10.4. Of three sites it is on the one that is lowest at a charge of −1, by 0.07 and 0.10 eV in PBEsol. Its other charges were started only there, and on another site its levels may differ.", "VASP then ran DD-RSH-CAM on three of the defect's structures and on the perfect cell, with the atoms held. Those are the states that were stable in r²SCAN or might become so, and the hybrid hasn't tested any other charge. The valence-band top is the perfect cell's highest level, moved by r²SCAN's step from its k-point to the true top, and the gap of 1.9 eV is DD-RSH-CAM's by our DFT code. These values leave out spin–orbit coupling, which narrows the ground state's gap by 0.21 eV. DD-RSH-CAM's share of exact exchange falls from 100% at short range to 14% at long range, which is the inverse of the crystal's electronic permittivity, and is half way between at 0.4 Å.", "As the Fermi level rises through the gap, the defect's charge goes from 0 to −1. (0/−1) is shallow: no deeper state of its hole was found, and a hydrogen-like model with a calculated band mass of 0.42 free-electron masses binds it by roughly 0.053 eV. No positive state was found to be stable in the gap (though the crossing (+1/−1) lies only 0.15 eV inside the valence band).", "Counting from the valence-band top, the study from r²SCAN+rVV10's energies, in HSE06's gap of 1.5 eV, has (0/−1) shallow, about 0.053 eV from the valence-band top by a hydrogen-like model.", "At a charge of −1, it has 2 Se at 2.54 Å and 2 Te at 2.78 Å, where Cd had 2 Se at 2.66 Å and 2 Te at 2.82 Å.", "In DD-RSH-CAM some of the charge is in a band at a charge of 0, so that state is left out.", "These further numbers aren't settled. A state at a charge of 0 isn't counted, since some of the charge is in a band. If it is counted, then by DD-RSH-CAM's own states, at +1, 0 and −1, (0/−1) lies 0.32 eV above the valence-band top. The energy of so spread a hole depends on the cell. At its one k-point, the perfect crystal's highest filled level lies 0.08 eV below the valence-band top, and the hole gains up to 0.22 eV by exchange with itself."]}, "run_times": {"this_property": ["Our DFT code, r²SCAN DFPT permittivity and Born charges with their ground state (12 atoms, 4×4×4 k-mesh, 6×6×6 k-mesh for the density and further k-points of its own for the field's response): 8.2 min on 16 vCPUs (Intel Xeon).", "Our DFT code, RPA@r²SCAN dielectric matrix at one q-point with its ground state (12 atoms, 1 k-point, 1,622 empty bands, 150 eV screening cutoff): 39 s on 16 vCPUs (AMD EPYC).", "Our DFT code, DD-RSH-CAM single point (12 atoms, 36 k-points): 2.8 min on 16 vCPUs (AMD EPYC).", "Our DFT code, r²SCAN single point, 2 runs (12 atoms): 49 s (3×3×3 k-mesh) and 52 s (108 k-points) on 4 vCPUs.", "Our DFT code, r²SCAN single point with band energies, 2 runs (12 atoms, 3×3×3 k-mesh): 15 s (bands at 5 k-points) and 65 s (bands at 80 k-points) on 4 vCPUs.", "Our DFT code, HSE06 single point (12 atoms, 36 k-points): 3.1 min on 16 vCPUs (AMD EPYC).", "Our DFT code, r²SCAN single point with band energies (12 atoms, 60 k-points, bands at 4 k-points): 60 s on 4 vCPUs (Intel Xeon Platinum 8259CL).", "Our DFT code, r²SCAN DFPT Γ-point phonons, permittivity and Born charges with their ground state (12 atoms, 4×4×4 k-mesh, 6×6×6 k-mesh for the density and further k-points of its own for the field's response): 17 s on one H100 GPU.", "pydefect, finite-size charge corrections, 13 runs: 2 s each on 4 vCPUs, summing to 26 s.", "Its runs, timed or not, include those on the perfect crystal, and the semilocal search for the defect's structures."]}}